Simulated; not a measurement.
{"material": "amorphous Al₇₇Y₂₃ oxide", "family": "amorphous high-κ oxides", "design": {"base": "Al", "second": "Y", "second_percent": 23, "third": null, "third_percent": 0, "fourth": null, "fourth_percent": 0, "nitrogen": 0}, "nominal_atomic_percent": {"Al": 30.8, "O": 60.0, "Y": 9.2}, "method": "One cell of this glass, which learned potentials quenched from the melt and DFT then relaxed. One cell's values scatter about the glass's. Springs kept the hot anions from pairing. So fast a quench leaves more disorder than a real glass has, and the composition may really crystallise or unmix. VASP then calculated the cells in r²SCAN+rVV10 at one k-point, without spin. A cell counts as relaxed if no force is over 0.15 eV/Å. A learned potential proposes how the ions follow a strain or a field, and directions in which it slides are pinned. That can leave one cell's modulus a fifth too high. The moduli are Voigt's averages, an upper bound. Neighbours are counted within 1.32 times the cation's usual distance to its three nearest anions, and their means are over the cations. The mean bond length averages each kind of bond's median. The formation energy is from the elements' crystals and molecules, whose runs had their own cutoff and k-meshes, with no correction. The electrons' responses are plain r²SCAN's. The spectrum is of independent electrons on a finer mesh, with the empty bands raised by HSE06's shift. Tauc's line is fitted where α is 30,000 to 200,000 per cm, and no gap is given where it ends well below the cells' lowest transitions. The index is at 633 nm, from ε∞ in a finite field, with that spectrum's dispersion.", "check_against_measurements": {"summary": "Against measurements on dense films and bulk glasses of oxides and oxynitrides, this method's mean error, and its root-mean-square error in a change, were: density 1% low and 5% (45 cases); Young's modulus 18% low and 21% (29 cases); index 1% high and 3% (34 cases); dielectric constant κ 3% low and 37% (76 cases); Tauc gap 13% low and 23% (31 cases, and 1 with no value). Over amorphous materials of all sorts, they were 1% high and 2% for 50 bond lengths, and 1% high and 13% for 53 coordination numbers. No formation energy or thermal conductivity was compared.", "properties": {"density": {"bar": "met", "least_change_taken_as_resolved": "12%"}, "Young's modulus": {"bar": "missed, with an error in a change of 21% (23% among films), against a bar of 11% and 64% for predicting no change", "least_change_taken_as_resolved": "26%"}, "refractive index": {"bar": "missed, with an error in a change of 4.1% among films, against a bar of 3.5% and 19% for predicting no change", "least_change_taken_as_resolved": "7%"}, "dielectric constant κ": {"bar": "missed, with an error in a change of 37% (45% among films), against a bar of 15% and 90% for predicting no change", "least_change_taken_as_resolved": "57%"}, "Tauc gap": {"bar": "missed, with an error in a change of 23%, against a bar of 9% and 39% for predicting no change", "least_change_taken_as_resolved": "26%"}, "mean bond length": {"bar": "missed, with an error in a change of 2.7% among films, against a bar of 2% and 22% for predicting no change", "least_change_taken_as_resolved": "4%"}, "mean coordination number": {"bar": "missed, with an error in a change of 13% (15% among films), against a bar of 10% and 69% for predicting no change", "least_change_taken_as_resolved": "17%"}}}, "atoms_in_the_cell": {"Al": 31, "O": 60, "Y": 9}, "density_g_per_cm3": 3.59, "youngs_modulus_gpa": 138.298, "mean_coordination": 4.925, "mean_bond_length_angstrom": 1.944, "formation_energy_ev_per_atom": -3.349, "static_dielectric_constant": 9.764, "refractive_index": 1.734, "tauc_gap_ev": 5.754, "bulk_modulus_gpa": 108.476, "shear_modulus_gpa": 53.707, "electronic_dielectric_constant": 2.951, "hse06_gap_between_levels_at_gamma_ev": 5.376, "failures": [], "structure_from_the_learned_potential": {"cubic_cell_side_angstrom": 10.646, "positions_angstrom": {"Al": [[2.029, 2.655, 8.232], [8.964, 8.609, 8.36], [9.967, 0.8, 9.053], [0.335, 6.055, 3.046], [7.545, 8.603, 2.199], [9.775, 4.432, 5.761], [4.48, 9.492, 2.602], [5.847, 7.7, 4.632], [5.878, 9.308, 0.213], [1.367, 10.16, 0.441], [7.035, 1.253, 10.242], [5.621, 8.648, 7.755], [7.859, 2.09, 7.313], [9.933, 1.789, 4.27], [4.722, 6.29, 8.96], [1.923, 0.621, 2.857], [4.681, 2.037, 3.74], [5.674, 0.913, 6.606], [6.904, 4.639, 4.227], [10.468, 7.161, 5.85], [7.411, 2.56, 2.409], [3.182, 6.724, 3.608], [0.138, 8.61, 2.965], [8.911, 0.076, 1.024], [3.537, 0.267, 8.524], [10.537, 7.253, 0.265], [2.77, 1.569, 5.661], [3.158, 8.358, 10.226], [1.33, 3.293, 3.545], [5.056, 3.178, 8.884], [7.526, 6.907, 9.9]], "O": [[6.353, 8.647, 6.031], [8.102, 4.922, 5.425], [7.369, 7.963, 3.791], [7.306, 4.375, 2.53], [5.622, 2.32, 2.241], [5.962, 5.915, 10.106], [10.34, 8.599, 4.676], [10.354, 0.1, 0.005], [7.649, 10.149, 10.563], [3.623, 2.015, 8.971], [1.699, 4.287, 8.892], [10.59, 5.479, 7.022], [4.916, 10.309, 7.584], [6.162, 9.743, 2.131], [3.815, 5.814, 2.214], [4.526, 1.26, 5.371], [1.211, 7.814, 6.761], [5.399, 0.324, 10.216], [8.128, 1.69, 1.054], [2.366, 0.679, 7.226], [9.921, 10.027, 8.021], [7.367, 0.655, 6.354], [8.3, 2.026, 3.771], [1.936, 0.382, 4.672], [8.147, 5.611, 8.77], [7.221, 8.18, 8.51], [10.306, 5.873, 4.622], [0.125, 3.282, 4.868], [4.022, 8.897, 1.044], [10.054, 7.214, 2.008], [2.572, 9.978, 9.621], [3.833, 3.782, 0.281], [3.003, 2.813, 3.996], [4.341, 8.173, 3.822], [9.255, 7.773, 9.871], [4.495, 4.659, 8.102], [4.899, 8.424, 9.454], [3.857, 0.494, 2.878], [7.018, 7.765, 0.761], [9.025, 9.625, 2.414], [6.149, 2.845, 10.209], [5.852, 5.956, 4.89], [0.109, 5.574, 10.548], [1.144, 9.808, 2.246], [2.132, 1.032, 1.038], [9.016, 7.837, 6.708], [6.033, 2.451, 7.503], [2.97, 5.877, 5.197], [0.544, 1.801, 2.972], [0.424, 2.087, 8.726], [1.57, 7.321, 3.228], [1.347, 8.253, 0.161], [9.89, 0.48, 5.388], [9.083, 3.256, 7.011], [5.708, 3.368, 4.524], [3.06, 6.653, 9.523], [8.327, 1.549, 8.951], [2.586, 3.121, 6.586], [1.13, 4.626, 2.455], [5.066, 6.974, 7.38]], "Y": [[4.313, 4.353, 5.809], [7.31, 6.351, 6.898], [4.124, 1.656, 0.7], [10.002, 4.291, 8.867], [8.314, 9.627, 5.136], [2.204, 5.108, 0.433], [2.099, 5.949, 7.4], [0.85, 9.959, 6.274], [5.492, 4.779, 1.24]]}}, "structure_relaxed_by_dft": {"cubic_cell_side_angstrom": 10.63, "positions_angstrom": {"Al": [[2.02, 2.625, 8.199], [8.962, 8.572, 8.327], [9.944, 0.783, 9.031], [0.321, 6.034, 3.026], [7.539, 8.565, 2.211], [9.753, 4.422, 5.755], [4.465, 9.466, 2.609], [5.827, 7.691, 4.645], [5.859, 9.279, 0.238], [1.353, 10.162, 0.448], [7.017, 1.236, 10.235], [5.614, 8.662, 7.732], [7.825, 2.113, 7.325], [9.916, 1.776, 4.273], [4.702, 6.344, 8.932], [1.925, 0.627, 2.861], [4.676, 2.035, 3.726], [5.66, 0.95, 6.617], [6.897, 4.646, 4.216], [10.455, 7.125, 5.847], [7.401, 2.554, 2.414], [3.175, 6.688, 3.589], [0.14, 8.595, 2.97], [8.893, 0.068, 1.04], [3.541, 0.284, 8.531], [10.522, 7.259, 0.262], [2.763, 1.562, 5.651], [3.139, 8.352, 10.221], [1.318, 3.292, 3.543], [4.993, 3.254, 8.959], [7.529, 6.908, 9.887]], "O": [[6.344, 8.666, 6.023], [8.079, 4.918, 5.43], [7.355, 7.933, 3.803], [7.319, 4.371, 2.522], [5.613, 2.322, 2.228], [5.969, 5.908, 10.024], [10.339, 8.577, 4.682], [10.325, 0.106, 0.008], [7.616, 10.108, 10.584], [3.61, 2.023, 8.961], [1.704, 4.263, 8.867], [10.58, 5.476, 6.999], [4.909, 10.313, 7.587], [6.151, 9.699, 2.149], [3.817, 5.78, 2.187], [4.518, 1.28, 5.368], [1.23, 7.781, 6.747], [5.379, 0.315, 10.221], [8.104, 1.669, 1.068], [2.369, 0.692, 7.227], [9.907, 9.993, 7.999], [7.348, 0.683, 6.349], [8.283, 2.012, 3.778], [1.945, 0.368, 4.667], [8.175, 5.615, 8.771], [7.21, 8.174, 8.494], [10.282, 5.853, 4.602], [0.118, 3.271, 4.867], [4.02, 8.854, 1.053], [10.031, 7.205, 2.0], [2.575, 9.98, 9.627], [3.919, 3.83, 0.123], [2.993, 2.793, 3.951], [4.319, 8.141, 3.82], [9.24, 7.78, 9.861], [4.465, 4.701, 8.069], [4.89, 8.4, 9.441], [3.861, 0.488, 2.874], [6.997, 7.706, 0.786], [9.014, 9.6, 2.428], [6.163, 2.83, 10.207], [5.831, 5.945, 4.879], [0.138, 5.59, 10.515], [1.142, 9.797, 2.249], [2.13, 1.05, 1.047], [8.998, 7.788, 6.696], [5.998, 2.489, 7.523], [2.963, 5.831, 5.161], [0.537, 1.794, 2.975], [0.422, 2.062, 8.704], [1.567, 7.29, 3.202], [1.34, 8.264, 0.168], [9.892, 0.467, 5.384], [9.07, 3.256, 7.014], [5.712, 3.365, 4.497], [3.039, 6.66, 9.515], [8.3, 1.514, 8.94], [2.566, 3.117, 6.556], [1.118, 4.606, 2.428], [5.021, 7.008, 7.336]], "Y": [[4.323, 4.323, 5.81], [7.28, 6.32, 6.913], [4.12, 1.674, 0.691], [10.01, 4.291, 8.855], [8.303, 9.621, 5.138], [2.219, 5.096, 0.406], [2.124, 5.917, 7.373], [0.867, 9.926, 6.267], [5.534, 4.811, 1.21]]}}, "run_times": ["melt and quench on the learned potential PET-MAD-S 1.6, 6 runs (100 atoms): 2,880 to 4,367 s each on 4 vCPUs (AMD EPYC, Intel Xeon).", "r²SCAN+rVV10 relaxation in VASP, 6 runs (100 atoms): 228 to 473 s each on 16 vCPUs (AMD EPYC, Intel Xeon).", "r²SCAN response to a field in VASP, 4 runs (100 atoms): 593 to 1,290 s each on 16 vCPUs (AMD EPYC, Intel Xeon).", "r²SCAN+rVV10 force constants in VASP, 4 runs (100 atoms): 442 to 588 s each on 16 vCPUs (AMD EPYC, Intel Xeon).", "r²SCAN+rVV10 elastic constants in VASP, 6 runs (100 atoms): 570 to 870 s each on 16 vCPUs (AMD EPYC, Intel Xeon).", "HSE06 levels in VASP, 4 runs (100 atoms): 105 to 214 s each on 16 vCPUs (AMD EPYC, Intel Xeon).", "r²SCAN optical spectrum in VASP, 4 runs (100 atoms): 358 to 546 s each on 16 vCPUs (AMD EPYC, Intel Xeon)."]}